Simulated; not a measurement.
{"formula": "Pa2MgSb2N2", "space_group": "C2/m", "property": "refractive index and optical absorption", "method": {"name": "r²SCAN with spin–orbit coupling, by independent particles, with the shift that would give HSE06's gap without the coupling, and without excitons, local fields or phonons", "program": "dft"}, "notes": ["Optical spectrum by independent particles, in the DFT code with r²SCAN and spin–orbit coupling, on the structure that r²SCAN relaxed, without excitons, local fields or phonons. Each transition is smeared by 0.1 eV, which limits how well an onset is placed.", "The remaining notes are on the crystal's structure and ground state.", "Few compounds of Pa have been made, so a missing competing phase is likelier than usual.", "The ground state's two gaps alone don't show whether spin–orbit coupling has inverted the bands."], "caution": "Some of these results are doubtful; see the notes after them.", "structure": {"cell": {"a": 11.583, "b": 3.939, "c": 7.416, "beta": 122.72}, "sites": [["Pa", "4i", 0.1946, 0, 0.7683], ["Mg", "2a", 0, 0, 0], ["Sb", "4i", 0.4305, 0, 0.6561], ["N", "4i", 0.2074, 0, 0.08]], "relaxed_in": "r²SCAN", "starting_structure": "a calculated one from the Alexandria database"}, "values": {"refractive_index_at_589_nm": null, "onset_of_direct_absorption_at_1_per_μm_eV": null}, "ground_state": {"method": "r²SCAN", "program": "dft", "energy_above_hull_meV_per_atom": 39, "magnetic_order": "none"}, "notes_on_the_results": {"notes": ["Since the unshifted direct gap with the coupling is so narrow, none of the figures in these notes is given as a value.", "Every transition is moved up by 0.24 eV, which without the coupling would make the least direct gap 0.46 eV, as in HSE06. The coupling narrows r²SCAN's least direct gap by 0.09 eV, to 0.14 eV, which the shift makes 0.37 eV. It narrows r²SCAN's band gap by 0.08 eV, and the same change turns the 0.42 eV in HSE06 into 0.34 eV.", "Averaged over polarisations, absorption reaches 1 per μm (10⁴ cm⁻¹) at 0.59 eV, which is 0.26 eV above the band gap of 0.34 eV, and 10 per μm at 0.87 eV. At 589 nm (2.10 eV) it is 44 per μm.", "Some polarisation reaches 1 per μm at 0.53 eV, and at 0.64 eV all of them do, a spread of 0.11 eV. The first polarisation lies along b and the last at 7° from a, 90° apart.", "Up to 7 eV, the mean ε₂, smoothed by 0.1 eV, has a peak of 16 at 1.9 eV.", "With the ions held, the mean permittivity is 22.23 in the static limit, for a long-wave index of 4.72 and a birefringence of 0.357. At 589 nm the mean refractive index is 3.86 (3.86 at 6° from a, 3.64 along b and 4.11 nearly perpendicular to the ab plane), with a birefringence of 0.476. That photon's energy lies above the direct gap, so the index there is the real part of a complex one, and can change fast with the wavelength. The mean index doesn't rise from 656 nm to 486, where it is 4.10 and 3.62, so it has no Abbe number.", "Sunlight (AM1.5G) offers 68.2 mA/cm² above the band gap of 0.34 eV, of which a film 500 nm thick on a mirror, with no reflection at its front, absorbs 64.3. With only the radiative loss of a perfect absorber with that gap, the film's efficiency would be 6.3%.", "Without the coupling, by the same functional and shift, absorption would reach 1 per μm at 0.69 eV, which is 0.27 eV above its band gap of 0.42 eV; the spread between polarisations would be 0.23 eV; at 589 nm the absorption would be 49 per μm and the index 3.79; the film's efficiency would be 9.7%.", "The shift exceeds the unshifted direct gap with the coupling, so the strength of the absorption near the edge is uncertain. With the coupling the unshifted direct gap is under 0.15 eV. In this sum one k-point at so narrow a gap stands for its whole cell of the mesh, or is missed, so the absorption near the edge and the permittivity can be out several times over. r²SCAN misplaces the f levels of Pa, so the transitions from or to them are unreliable.", "The remaining notes are on the crystal's structure and ground state.", "In r²SCAN, a gap as narrow as this crystal's is often half the real one, or less."], "on_the_method": {"known_error": "Our tests don't cover a spectrum that fails its checks."}}, "run_times": {"this_property": ["r²SCAN single point (7 atoms, 72 k-points): 9 s on 4 vCPUs (Intel Xeon).", "HSE06 single point with band energies, 2 runs (7 atoms, 108 k-points): 1.9 min (bands at 5 k-points) and 2.5 min (bands at 8 k-points) on 16 vCPUs (Intel Xeon).", "HSE06 single point (7 atoms, 108 k-points): 32 s on 16 vCPUs (Intel Xeon).", "r²SCAN+SOC single point with band energies (7 atoms, 108 k-points, with a search for the band edges over many further k-points): 17 s on 16 vCPUs (Intel Xeon).", "r²SCAN+SOC ground state and band symmetries (7 atoms, 8×8×8 k-mesh): 81 s on 16 vCPUs (Intel Xeon).", "r²SCAN+SOC single point with independent-particle optics (7 atoms, 144 k-points, 3,888-point k-mesh for the optics, 104 empty bands): 26 min on 32 vCPUs (Intel Xeon).", "r²SCAN single point with independent-particle optics (7 atoms, 144 k-points, 3,888-point k-mesh for the optics, 90 bands): 39 s on 16 vCPUs (AMD EPYC).", "r²SCAN single point with independent-particle optics (7 atoms, 225 k-points, 90 bands, k·p interpolation between the k-points): 2.1 min on 4 vCPUs (Intel Xeon).", "Together these used 16 vCPU-hours."]}}